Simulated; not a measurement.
{"material": "rutile TiO₂ with 1 Al for Ti and 1 Ta for Ti in 8 formula units, in the lowest arrangement found, as a (101) film clamped to the lattice of IrO₂", "wanted": "its permittivity, soft modes and gap, as a capacitor's dielectric", "series": ["rutile TiO₂ with 1 Al for Ti and 1 M for Ti in 8 formula units, in the lowest arrangement found, as a (101) film clamped to the lattice of IrO₂: M changes", "rutile TiO₂ with 1 Al for Ti in 8 formula units, made neutral, in the lowest arrangement found, as a (101) film clamped to the lattice of IrO₂: what makes it neutral changes", "rutile TiO₂ with 1 Al for Ti and 1 Ta for Ti in 8 formula units, in the lowest arrangement found, as a (hkl) film clamped to the lattice of IrO₂: the film's plane changes", "rutile TiO₂ with 1 Al for Ti and 1 Ta for Ti in 8 formula units, in the lowest arrangement found, as a (101) film clamped to the lattice of an electrode: the electrode changes"], "method": "Plane-wave PAW DFT in VASP 6.6.1 (a patched build, r10), at 0 K and without spin, in a neutral periodic cell, Ti₆AlTaO₁₆. It has a cutoff of 600 eV, mostly the GW potentials, a correction for Pulay stress, and 16 k-points, moved a quarter of a step off Γ. The learned potential PET-MAD relaxed all 4 distinct arrangements of the added and missing atoms, and the film keeps the stress-free cell's. It then searched for distortions from 33 shaken starts, and PBEsol relaxed its lowest 2 minima and went on from the lowest. As the cell repeats, its added Al and Ta atoms form endless rows of sites under 4.7 Å apart. Each functional relaxed the atoms and the lattice itself, and went on downhill wherever a vibration at Γ was unstable, alone or with a strain, whose stiffness was taken from the learned potential. So only distortions with this cell's period were tried. The film is a bulk cell with no surfaces, which can stretch and shear out of its plane. Its strain is counted from the stress-free cell's lattice in the same functional, with the shear that its dopants' order gives it, and is positive in tension. The electrode gives only its lattice, which is relaxed in that functional without spin. The misfit is between the two crystals' lattices, each averaged to its ideal phase's symmetry. Force constants are by central differences: along all 69 directions in PBEsol, and along the soft and polar ones (14 in r²SCAN+rVV10 and 14 in the LDA) in the others, with PBEsol's between the rest. Optical permittivities and Born charges are by perturbation theory, which VASP doesn't have for meta-GGAs. So each permittivity that is labelled r²SCAN+rVV10 has that functional's structure and forces, but PBEsol's optical part and Born charges on that structure. For fields of 1 MV/cm, the atoms are relaxed at fixed strain under the field's forces on their zero-field Born charges, with the symmetry that the field leaves. Gaps are on a finer mesh through Γ. A hybrid's is for the r²SCAN+rVV10 structure, as PBEsol's gap there plus the hybrid's change from it on a coarse mesh. The dielectric-dependent hybrid is PBE0 with its share of exact exchange set to 1 over PBEsol's mean optical permittivity there.", "definitions": "Permittivities are relative and at fixed strain, for one domain with classical ions at 0 K, and have no part from moving walls, hopping defects or carriers. a, b and c are the conventional axes of the ideal rutile structure, as this cell deforms them. Where it shears them, values along a, b and c are along the three perpendicular directions that lie nearest to them. A mean is a third of the trace. A numerical range is for every force constant being 0.1 eV/Å² stiffer or softer, and a permittivity is given as over a value where a direction that carries a dipole is too flat to resolve. The permittivity between two fields is the change in electric displacement over the change in field, each applied to the relaxed cell. An axis's soft mode is the lowest transverse vibration that gives at least a tenth of the ions' permittivity along it, or else the one that gives most. Where several give about a tenth, a slight change in the forces can change which that is. Even with no strain, a film's plane can split equal vibrations, and so their share. A negative frequency is an imaginary one. A polar distortion is one that allows a polarisation which the ions on their ideal sites wouldn't, and may be only a dopant's off-centring. Shifts are from the nearest ideal sites, less the anions' mean shift. Their polarisation has no part from the electrons, and includes that of the atoms that move around a dopant or vacancy, which isn't ferroelectricity. Space groups hold within 0.012 Å, and coordinations are Hoppe's effective ones. A cell's framework is the bonds of the cations on Ti's sites, up to 1.3 times each one's mean length. The cell counts as its phase while it keeps most of the ideal framework's bonds, gains few others, and keeps roughly its shape, so it may be tilted, distorted, or rebuilt around a dopant.", "known_errors": ["Against measurements, where the first method is judged by marks that were set beforehand. In these checks alone, a cell with any polar distortion counts as having a 1/ε of 0, since none of the measured crystals is ferroelectric.", "1/ε of rutile, anatase, SnO₂ and GeO₂ at room temperature, in r²SCAN+rVV10, PBEsol and the LDA: 7 values are off by a mean 27%, 31% and 21%, or with signs −23%, −31% and −19% (mark 20%). That misses.", "1/ε of rutile, titanates and BaZrO₃ under 50 K, in r²SCAN+rVV10, PBEsol and the LDA: 6 values are off by a mean 32%, 49% and 31%, or with signs −27%, −49% and −2.7% (mark 20%). That misses.", "1/ε between undoped oxides or their axes, in r²SCAN+rVV10, PBEsol and the LDA: 20 changes are off by 23%, 24% and 26% of their mean size (mark 50%); the sign is right in 20, 20 and 20 of 20 (mark 80%). That passes. Scored again afterwards, with each polar cell's own permittivity: 20 changes are off by 24%, 26% and 26% of their mean size; the sign is right in 20, 19 and 20 of 20.", "1/ε with doping or alloying, in rutile, perovskites and MgO, where Al in rutile has only a sign, in r²SCAN+rVV10, PBEsol and the LDA: 7 changes are off by 132%, 122% and 136% of their mean size (mark 50%); the sign is right in 8, 5 and 7 of 10 (mark 80%). That misses. Scored again afterwards, with each polar cell's own permittivity: 7 changes are off by 62%, 72% and 63% of their mean size; the sign is right in 8, 6 and 7 of 10.", "Anatase's soft mode under strain, with no measurement on strained rutile, in r²SCAN+rVV10, PBEsol and the LDA: 3 changes are off by 113%, 121% and 62% of their mean size (mark 50%); the sign is right in 3, 3 and 3 of 3 (mark 100%). That misses.", "SrTiO₃'s permittivity between ±1 MV/cm at room temperature, from a fit that is probably extrapolated, and which of two directions in rutile a field lowers more, in r²SCAN+rVV10, PBEsol and the LDA: 1 value is off by 39%, 54% and 17%, or with signs 39%, 54% and 17% (mark 30%); the sign is right in 1, 1 and 1 of 1 (mark 100%). That misses.", "Undoped oxides' soft modes at room temperature, in r²SCAN+rVV10, PBEsol and the LDA: 11 values are off by a mean 17%, 27% and 15%, or with signs −14%, −27% and −9% (mark 15%). That misses.", "Lattice constants from rutile to RuO₂, IrO₂ and SnO₂, in r²SCAN+rVV10, PBEsol and the LDA: 6 changes are off by 10%, 17% and 16% of their mean size (mark 20%); the sign is right in 6, 6 and 6 of 6 (mark 100%). That passes.", "Undoped oxides' lattice constants at room temperature, in r²SCAN+rVV10, PBEsol and the LDA: 12 values are off by a mean 0.2%, 0.3% and 1.2%, or with signs −0.2%, −0.3% and −1.2% (mark 0.5%). That passes.", "Undoped oxides' optical permittivity, which for the first method is PBEsol's on its structure, in r²SCAN+rVV10, PBEsol and the LDA: 7 values are off by a mean 15%, 16% and 15%, or with signs 15%, 16% and 15% (mark 10%). That misses.", "Undoped oxides' gaps, mostly optical ones, in HSE06, the dielectric-dependent hybrid, r²SCAN+rVV10, PBEsol and the LDA: 18 values are off by a mean 8%, 6%, 29%, 42% and 40%, or with signs −2.6%, 3.0%, −29%, −42% and −40% (mark 10%); 11 changes are off by 38%, 20%, 38%, 48% and 43% of their mean size (mark 50%); the sign is right in 10, 11, 10, 9 and 10 of 11 (mark 80%). That passes.", "Undoped rutile TiO₂ is much too soft here. Its permittivity in r²SCAN+rVV10 is about 270 along a and 440 along c, against a measured 90 and 167 at room temperature, and 115 and 251 at 4 K (Samara and Peercy). So it probably turns polar too readily with strain or dopants. In PBEsol even the stress-free crystal distorts, by its vibration at (½, ½, ¼), which the real one doesn't.", "A ferroelectric cell's permittivity is that of one frozen domain. So a dopant or strain that makes it more polar can lower it here, and yet raise it at room temperature, by bringing the Curie point nearer. No such permittivity has a check against measurements.", "A finer k-mesh moved a soft mode's force constant by up to 0.1 eV/Å² in rutile, anatase and SrTiO₃, which is about 3% of a permittivity of 100, and 30% of one of 1,000. Equivalent axes can differ by as much. Four cases were repeated whole on finer meshes, which moved their gaps by under 1%.", "In the first 63 repeats in Quantum ESPRESSO, with other potentials, PBEsol's 1/ε differed by a median 3%. Soft crystals differed more: KTaO₃'s permittivity was about 330 here and 2,500 there, and BaO's 109 and 75.", "A doped cell is one arrangement, and not an average over them. So the arrangement, and the cell's shape, can decide the sign of a change, and of a trend with the share.", "The learned potential slightly favours polar forms. Of the first 135 cells that were searched again from another seed, two ended lower, by 1 and 4 meV per formula unit. "], "static_permittivity_normal_to_the_film": {"r²SCAN+rVV10": 106, "PBEsol": 128, "LDA": 102}, "static_permittivity_along_a_b_c": {"r²SCAN+rVV10": [126, 99.7, 87.6], "PBEsol": [140, 104, 102], "LDA": [126, 95.4, 86.9]}, "mean_static_permittivity": {"r²SCAN+rVV10": 105, "PBEsol": 115, "LDA": 103}, "principal_static_permittivities": {"r²SCAN+rVV10": [74.7, 86.6, 152], "PBEsol": [85.4, 96.6, 164], "LDA": [72.2, 86.8, 149]}, "optical_permittivity_along_a_b_c": {"PBEsol on the r²SCAN+rVV10 structure": [6.69, 6.47, 7.52], "PBEsol": [6.62, 6.4, 7.49], "LDA": [6.75, 6.51, 7.57]}, "normal to the film": {"static_permittivity's_numerical_range": {"r²SCAN+rVV10": [102, 110], "PBEsol": [122, 136], "LDA": [99.0, 106]}, "permittivity_between_fields_of_±1_MV_per_cm": {"r²SCAN+rVV10": 104, "PBEsol": 125, "LDA": 102}, "polarisation_gained_in_each_field_uC_per_cm2": {"r²SCAN+rVV10": [9.68, 8.61], "PBEsol": [11.83, 10.09], "LDA": [9.5, 8.32]}, "energy_stored_in_each_field_J_per_cm3": {"r²SCAN+rVV10": [4.87, 4.17], "PBEsol": [5.89, 4.83], "LDA": [4.82, 4.04]}}, "soft_mode_along_a_b_c_per_cm": {"r²SCAN+rVV10": [110, 118, 220], "PBEsol": [71, 71, 111], "LDA": [109, 118, 138]}, "its_share_of_the_ions'_permittivity": {"r²SCAN+rVV10": [0.21, 0.37, 0.36], "PBEsol": [0.17, 0.12, 0.13], "LDA": [0.2, 0.4, 0.11]}, "the_cell's_lowest_and_highest_optical_vibration_per_cm": {"PBEsol": [46, 850]}, "gap_eV": {"r²SCAN+rVV10": 2.4, "PBEsol": 2.03, "LDA": 2.0, "HSE06": 3.61, "dielectric-dependent hybrid": 3.37}, "dielectric-dependent_hybrid's_share_of_exact_exchange": 0.145, "space_group": {"r²SCAN+rVV10": "P1, whose arrangement is itself polar", "PBEsol": "P1, whose arrangement is itself polar", "LDA": "P1, whose arrangement is itself polar"}, "a_b_c_A": {"r²SCAN+rVV10": [4.625, 4.474, 2.965], "PBEsol": [4.634, 4.472, 2.959], "LDA": [4.599, 4.44, 2.937]}, "angles_deg": {"r²SCAN+rVV10": [90.0, 89.6, 90.3], "PBEsol": [90.0, 89.5, 90.2], "LDA": [90.0, 89.6, 90.3]}, "volume_per_formula_unit_A3": {"r²SCAN+rVV10": 30.68, "PBEsol": 30.66, "LDA": 29.98}, "mean_polar_shift_of_Ti_along_a_b_c_A": {"r²SCAN+rVV10": [-0.019, -0.018, -0.033], "PBEsol": [-0.024, -0.022, -0.036], "LDA": [-0.016, -0.015, -0.033]}, "polarisation_of_the_ions'_shifts_by_formal_charges_uC_per_cm2": {"r²SCAN+rVV10": 6.8, "PBEsol": 7.7, "LDA": 6.7}, "as_a_film": {"normal_along_a_b_c": [0.54, 0.0, 0.84], "electrode's_a_c_A": {"r²SCAN+rVV10": [4.474, 3.161], "PBEsol": [4.472, 3.154], "LDA": [4.44, 3.14]}, "strain_of_a_c_that_sets_the_plane_percent": {"r²SCAN+rVV10": [-2.33, 6.89], "PBEsol": [-2.61, 6.96], "LDA": [-2.44, 7.2]}, "mean_stress_in_the_plane_GPa": {"r²SCAN+rVV10": -3.0, "PBEsol": -3.6, "LDA": -3.1}, "energy_over_the_stress-free_cell_meV_per_formula_unit": {"r²SCAN+rVV10": 8.7, "PBEsol": 11.4, "LDA": 8.8}}, "what_explains_them_in_r²SCAN+rVV10": {"by_element": {"Ti": {"mean_bond_A": 1.946, "shortest_bond_A": 1.84, "coordination": 5.9, "largest_shift_A": 0.15, "mean_PBEsol_born_charge_along_a_b_c_e": [6.18, 5.88, 6.94]}, "Al": {"mean_bond_A": 1.914, "shortest_bond_A": 1.89, "coordination": 6.0, "largest_shift_A": 0.01, "mean_PBEsol_born_charge_along_a_b_c_e": [3.67, 3.55, 4.2]}, "Ta": {"mean_bond_A": 1.971, "shortest_bond_A": 1.957, "coordination": 6.0, "largest_shift_A": 0.03, "mean_PBEsol_born_charge_along_a_b_c_e": [7.28, 7.02, 8.59]}, "O": {"largest_shift_A": 0.08, "mean_PBEsol_born_charge_along_a_b_c_e": [-3.0, -2.87, -3.4]}}, "framework's_bonds": {"ideal": 48, "lost": 0, "new": 0}, "valence_edge": {"over_the_mean_potential_at_the_oxygen_cores_eV": 122.74, "elements'_shares": {"O": 0.98}}, "conduction_edge": {"over_the_mean_potential_at_the_oxygen_cores_eV": 125.14, "elements'_shares": {"Ti": 0.89, "O": 0.06, "Ta": 0.05}}}, "changes": {"from": "rutile TiO₂ with 1 Al for Ti and 1 Ta for Ti in 8 formula units, in the lowest arrangement found, stress-free", "1000 over the mean static permittivity": {"r²SCAN+rVV10": 0.2, "PBEsol": 0.3, "LDA": 0.2, "methods_agree_on_the_sign": "too close to tell"}, "the gap, in eV": {"r²SCAN+rVV10": 0.05, "PBEsol": 0.04, "LDA": 0.06, "HSE06": 0.05, "dielectric-dependent hybrid": 0.04, "methods_agree_on_the_sign": "yes"}}, "r²SCAN+rVV10_structure": {"cell_A": [[4.609, 4.463, -0.2], [4.632, -4.484, -0.199], [-4.914, 0.009, -5.723]], "fractional_positions": {"Ti": "0.3826 0.8754 0.7512; 0.8674 0.3840 0.7668; 0.2413 0.2475 0.4949; 0.6301 0.1273 0.2555; 0.0148 0.0086 0.0175; 0.4817 0.4939 0.9881", "Al": "0.1262 0.6253 0.2505", "Ta": "0.7545 0.7499 0.5006", "O": "0.3824 0.1776 0.7472; 0.3668 0.5700 0.7481; 0.0540 0.7530 0.4910; 0.4403 0.7384 0.4919; 0.1193 0.3235 0.2499; 0.1339 0.9262 0.2492; 0.1979 0.4960 0.0067; 0.8679 0.0739 0.7516; 0.8845 0.6773 0.7506; 0.5555 0.2582 0.5000; 0.9459 0.2417 0.4989; 0.6310 0.4237 0.2446; 0.3030 0.0053 0.9944; 0.6961 0.9899 0.9966; 0.6139 0.8213 0.2459; 0.8088 0.5121 0.0081"}}, "notes_on_the_results": {"doubts": ["The dopants have one of several orientations to the film, the same at every strain. In the stress-free cell, PBEsol's permittivity is 101 normal to this plane, and 101 to 125 over the planes that are equivalent without dopants or distortions."]}, "run_times": ["a search with the learned potential PET-MAD, 3 runs (12 to 24 atoms): 35 to 205 s each on 16 vCPUs (AMD EPYC).", "PBEsol relaxation in VASP, 8 runs (12 to 24 atoms): 219 to 419 s each on 16 vCPUs (AMD EPYC, Intel Xeon).", "PBEsol forces on displaced atoms in VASP, 20 runs (24 atoms): 629 to 1,168 s each on 16 vCPUs (AMD EPYC, Intel Xeon).", "r²SCAN+rVV10 relaxation in VASP, 3 runs (12 to 24 atoms): 976 to 1,243 s each on 16 vCPUs (AMD EPYC, Intel Xeon).", "PBEsol permittivity and Born charges by perturbation theory in VASP, 3 runs (24 atoms): 821 to 1,003 s each on 16 vCPUs (AMD EPYC, Intel Xeon).", "r²SCAN+rVV10 forces on displaced atoms in VASP, 13 runs (24 atoms): 505 to 1,168 s each on 16 vCPUs (AMD EPYC, Intel Xeon).", "r²SCAN+rVV10 relaxation under constant forces in VASP, 4 runs (24 atoms): 622 to 1,750 s each on 16 vCPUs (AMD EPYC, Intel Xeon).", "r²SCAN+rVV10 levels on a fine mesh in VASP (24 atoms): 382 s on 16 vCPUs (Intel Xeon).", "PBEsol relaxation under constant forces in VASP, 2 runs (24 atoms): 260 to 315 s each on 16 vCPUs (AMD EPYC, Intel Xeon).", "PBEsol levels on a fine mesh in VASP, 3 runs (24 atoms): 158 to 443 s each on 16 vCPUs (AMD EPYC, Intel Xeon).", "LDA relaxation in VASP, 3 runs (12 to 24 atoms): 436 to 499 s each on 16 vCPUs (AMD EPYC).", "LDA forces on displaced atoms in VASP, 6 runs (24 atoms): 232 to 995 s each on 16 vCPUs (AMD EPYC, Intel Xeon).", "LDA permittivity and Born charges by perturbation theory in VASP (24 atoms): 879 s on 16 vCPUs (Intel Xeon).", "LDA relaxation under constant forces in VASP, 2 runs (24 atoms): 329 to 448 s each on 16 vCPUs (AMD EPYC).", "LDA levels on a fine mesh in VASP (24 atoms): 285 s on 16 vCPUs (AMD EPYC).", "HSE06 single point in VASP, 2 runs (24 atoms): 856 to 1,015 s each on 32 vCPUs (AMD EPYC).", "dielectric-dependent hybrid single point in VASP (24 atoms): 692 s on 32 vCPUs (AMD EPYC)."]}